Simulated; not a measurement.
{"formula": "RbBH4", "space_group": "F-43m", "property": "relaxed structure and formation energy", "method": {"name": "r²SCAN", "program": "dft", "known_error": "On compounds other than oxides and halides in our tests, it missed measured formation enthalpies by 0.06 eV per atom and volumes by 1.6% on average. Its competing phases and elements may have used any of our builds. Put on one zero, their energies agreed within 0.13 meV per atom in nine of ten, but about one magnetic run in fifty ended in another state."}, "notes": ["A learned potential took the relaxation's first steps, and DFT finished it. No distortion of lower symmetry was looked for, except any that an order of spins or orbitals brings, so the crystal may be unstable against one.", "The hull is built from a list of measured and predicted phases of these elements, in the same method. Most of those were relaxed by a learned potential and then loosely by DFT, which in a few left the potential's cell as it was.", "The formation energy leaves out zero-point energy, which matters with so much hydrogen.", "The formation energy is relative to bcc Rb, α-rhombohedral B and H₂ molecules.", "The relaxed crystal is itself among the listed phases, one from the Materials Project.", "The gap in r²SCAN is typically 20 to 30% too narrow, by our tests."], "values": {"formation_energy_eV_per_atom": -0.451, "energy_above_hull_meV_per_atom": 0, "cohesive_energy_eV_per_atom": 3.16, "band_gap_eV": 6.49, "gap_is_direct": false, "least_direct_gap_eV": 6.6, "density_g_per_cm3": 2.0, "volume_Å3_per_atom": 13.88, "magnetic_order": "none", "dimensions_of_bonding": 3, "is_polar": false, "nearest_neighbours_Å": {"B–H": 1.22, "Rb–H": 2.93}, "neighbours": {"Rb": "12 H at 2.93 Å", "B": "4 H at 1.22 Å", "H": "1 B at 1.22 Å and 3 Rb at 2.93 Å"}, "lowest_mixture_of_other_formulas": [{"formula": "Rb3(BH4)2", "space_group": "R-3m", "share_of_atoms": 0.677, "formation_energy_eV_per_atom": -0.406, "structure_is_from": "Alexandria"}, {"formula": "H2", "share_of_atoms": 0.188}, {"formula": "Rb2B12H12", "space_group": "Fm-3", "share_of_atoms": 0.135, "formation_energy_eV_per_atom": -0.417, "structure_is_from": "the Materials Project"}], "energy_above_that_mixture_meV_per_atom": -120}, "measured": ["Measured on RbBH4 (cubic, Fm-3m): density 1.92 g/cm³.", "Measured on RbBH4 (Fm-3m): formation enthalpy -246 kJ/mol, or -0.425 eV/atom (298 K).", "Measured on RbBH4 (Fm-3m): formation enthalpy -246 kJ/mol (298 K).", "Measured on RbBH4 (face-centred cubic, Fm-3m): formation enthalpy -59 kcal/mol (298 K)."], "structure": {"cell": {"a": 6.932}, "sites": [["Rb", "4a", 0, 0, 0], ["B", "4b", 0.5, 0.5, 0.5], ["H", "16e", 0.398, 0.398, 0.398]], "relaxed_in": "r²SCAN", "before_relaxation": {"source": "a calculated one from the Materials Project", "space_group": "F-43m", "cell": {"a": 6.906}, "sites": [["Rb", "4a", 0, 0, 0], ["B", "4b", 0.5, 0.5, 0.5], ["H", "16e", 0.3976, 0.3976, 0.3976]]}}, "notes_on_the_results": {"notes": ["Another structure of this formula, one built by analogy with a form of NaBH₄, in space group P4_2/nmc, lies 3 meV per atom below the crystal, which counts as a tie, and has nearly the same volume.", "No moments survive from a start with parallel spins.", "The band gap is indirect, from Γ to X. The least direct gap lies at X."]}, "run_times": {"relaxation_and_ground_state": ["The learned potential PET-MAD, first guess at the structure, which DFT may not use (6 atoms): 17 s on 4 vCPUs (Intel Xeon).", "r²SCAN single point, 2 runs (6 atoms): 7 s (432 k-points) and 8 s (5×5×5 k-mesh, spin-polarised) on 4 vCPUs (Intel Xeon).", "r²SCAN relaxation (6 atoms, 5×5×5 k-mesh, 4 steps): 6 s on 4 vCPUs (Intel Xeon).", "r²SCAN single point with band energies, 3 runs (6 atoms, 5×5×5 k-mesh): from 5 s (bands at 47 k-points) to 7 s (bands at 12 k-points) on 4 vCPUs (Intel Xeon), summing to 18 s.", "Together these used 3.7 vCPU-minutes."]}}